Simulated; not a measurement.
{"formula": "Sr2Rh4IrSn3", "space_group": "P-4m2", "property": "plasma frequency and Fermi velocity", "method": {"name": "r²SCAN", "program": "The DFT code and BoltzTraP2 26.3.1", "known_error": "In our tests on 28 metals, its plasma frequencies missed the measured ones by 13% in the median and were mostly too high, most of all in the magnets Fe and FeSn, at 1.7 and 2.6 times the measured."}, "notes": ["BoltzTraP2 interpolated the bands from 252 irreducible k-points. The sums over the Fermi surface are at 300 K, without spin–orbit coupling. The plasma frequency is Drude's, unscreened. All electrons are taken to have one mean free path λ, which isn't calculated. Correlations that make electrons heavier are left out."], "structure": {"cell": {"a": 4.45, "c": 10.748}, "sites": [["Sr", "2g", 0, 0.5, 0.2532], ["Rh", "1a", 0, 0, 0], ["Rh", "1b", 0.5, 0.5, 0], ["Rh", "2g", 0, 0.5, 0.6238], ["Ir", "1c", 0.5, 0.5, 0.5], ["Sn", "1d", 0, 0, 0.5], ["Sn", "2g", 0, 0.5, 0.8709]], "relaxed_in": "r²SCAN", "starting_structure": "a calculated one from the Alexandria database"}, "values": {"plasma_frequency_eV": 2.97, "rms_fermi_velocity_1e5_m_per_s": 3.47, "resistivity_times_mean_free_path_1e-16_ohm_m2": 20.7, "lowest_plasma_frequency_eV": 2.75, "highest_plasma_frequency_eV": 3.37, "resistivity_times_mean_free_path_along_best_axis_1e-16_ohm_m2": 14.0, "resistivity_times_mean_free_path_along_worst_axis_1e-16_ohm_m2": 27.3}, "ground_state": {"method": "r²SCAN", "program": "dft", "energy_above_hull_meV_per_atom": 67, "magnetic_order": "none"}, "notes_on_the_results": {"notes": ["The plasma frequency is 2.75 eV in the ab plane and 3.37 along c, with a root mean square of 2.97. On their own k-mesh, these sums have 0.60 states per eV and atom at the Fermi level.", "The resistivity times λ is 27.3 × 10⁻¹⁶ Ω m² in the ab plane and 14.0 along c, with a harmonic mean of 20.7."]}, "run_times": {"this_property": ["r²SCAN single point with band energies (10 atoms, 200 k-points, bands at 50 k-points): 31 s on 4 vCPUs (AMD EPYC).", "r²SCAN single point with band energies, 4 runs (10 atoms, 200 k-points): from 15 s (bands at 105 k-points) to 33 s (bands at 320 k-points) on 16 vCPUs (AMD EPYC), summing to 1.8 min.", "BoltzTraP2, band interpolation and Boltzmann transport, 3 runs (10 atoms, 8 bands): from 4 s (50 irreducible k-points) to 7 s (252 irreducible k-points) on 4 vCPUs (AMD EPYC), summing to 15 s.", "Together these used 32 vCPU-minutes."]}}